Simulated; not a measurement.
{"material": "Ti₂In₅ on InGaAs₂(001)", "family": "metallic compounds on III–V and II–VI semiconductors", "design": {"semiconductor": "InGaAs2", "face": "(001)", "contact": "Ti2In5"}, "name": "Ti₂In₅ on InGaAs₂(001)", "semiconductor": "InGaAs2", "semiconductor_face": "(001)", "contact": "Ti2In5", "contact_structure": "relaxed from COD 7222709", "contact_space_group": "P4/mbm", "spin": "none, so any magnetic order is left out", "terminating_element": null, "segregated_element": null, "method": "Periodic cells of alternating semiconductor and contact, each with two interfaces and its own orientation of the contact, which takes the strain. The learned potential PET-MAD chose each cell's endings and arrangement. Our DFT code then relaxed all but the semiconductor's middle in r²SCAN (with that build's own PAW datasets, at 480 eV). That build's own runs of the bulk crystals set its energies and levels against tables of the crystals' lattices, energies of formation and HSE06 band edges. Those tables and the comparison with measurements were made beforehand, with older builds of our DFT code. A barrier joins r²SCAN's Fermi level to the bulk's HSE06 band edges through the electrostatic potential in that middle, with spin–orbit coupling in the valence edge. It and the interface energy are means of the cell's two interfaces. The interface energy is against the bulk semiconductor and the strained contact, whose strain energy is the learned potential's, at the chemical potentials given, which are in the middle of any range that is left free, and against the pure element for any added atoms. That with no reservoir has each cell at the potentials that favour it least, of those that the two crystals allow with the difference between the two mixed elements held as given. A relaxation has settled once its forces are under 0.12 eV/Å and the next step promises under 0.03 eV, or once they are under 0.35 eV/Å and two steps have gained under 0.03 eV.", "check_against_measurements": {"summary": "This method failed its comparison with measurements on such contacts. Against 47 published barriers of cleanly laid contacts on III–V crystals, nearly all pure metals and two on an antimony-covered face, it was 0.30 eV off (root mean square), and 0.19 eV too low on average. The difference between two contacts on one crystal was 0.22 eV off, which is worse than the 0.17 eV of predicting none, though the difference between two semiconductors under one metal did beat that. These compounds, the ordered alloys and interface energies are unchecked. So these values are this method's, and aren't known to be a real contact's.", "properties": {}}, "notes": ["arsenic's chemical potential is against its layers as r²SCAN relaxed them, which lie much further apart than in grey arsenic", "every interface is clean and at 0 K; the search lets the outer 3 to 4 Å of each crystal mix, which for a reactive metal can take up most or all of the contact, as that may be only 11 Å thick", "the search is short and can miss the lowest arrangement, and the barriers have no image lowering or band bending", "the k-mesh is shifted to leave out the zone's centre, so states at a band's very edge aren't sampled; a negative barrier means that the Fermi level lies in the band, and its size is rough", "VASP supplied the band edges' small steps from the k-mesh to the true extrema, and the spin–orbit shift", "the two mixed elements' chemical potentials differ as the energies of formation of InAs and GaAs do, or as nearly as the contact allows", "InGaAs₂ is an ordered crystal, which stands for the alloy with equal parts"], "caution": "Some of these results are doubtful; see the notes after them.", "electron_barrier_eV": -0.14, "hole_barrier_eV": 0.66, "hse06_band_gap_eV": 0.52, "interface_energy_J_per_m2": 0.59, "interface_energy_with_no_reservoir_J_per_m2": 0.79, "values_are": "means over the cells", "cells_without_a_result": 0, "barrier_standard_error_eV": 0.14, "barrier_standard_error_is": "from the 0.14 eV by which such a contact's cells usually scatter", "chemical_potentials_against_the_elements_eV": {"In": -0.17, "Ga": -0.3, "As": -0.56, "Ti": -0.43}, "cells": [{"contact_face": "(110)", "contact_strains_percent": [3.5, -1.6], "area_angstrom2": 86.3, "formula": "As45Ga20In65Ti21", "electron_barrier_eV": -0.14, "hole_barrier_eV": 0.66, "interface_energy_J_per_m2": 0.59, "k_mesh": [6, 2, 1], "largest_force_eV_per_angstrom": 0.086, "relaxation_settled": true, "thickest_mixed_layer_angstrom": 2.2, "contact_atoms": 65, "contact_atoms_over_3.6_angstrom_from_the_semiconductors": 36, "structure_from_the_learned_potential": {"lattice_angstrom": [[4.154, 4.154, 0.0], [-12.462, 8.308, 0.0], [4.303, -4.16, 41.518]], "species": ["In", "In", "Ti", "Ti", "In", "In", "In", "In", "In", "In", "As", "Ti", "Ti", "Ti", "Ti", "In", "In", "In", "In", "In", "As", "As", "As", "As", "In", "In", "In", "In", "In", "As", "As", "As", "As", "As", "Ga", "Ga", "Ga", "Ga", "Ga", "As", "As", "As", "As", "As", "In", "In", "In", "In", "In", "As", "As", "As", "As", "As", "Ga", "Ga", "Ga", "Ga", "Ga", "As", "As", "As", "As", "As", "In", "In", "In", "In", "In", "As", "As", "As", "As", "As", "Ga", "Ga", "Ga", "Ga", "Ga", "As", "As", "As", "As", "As", "In", "In", "In", "In", "In", "As", "As", "As", "As", "As", "Ga", "Ga", "Ga", "Ga", "In", "Ti", "As", "As", "As", "As", "Ga", "In", "In", "In", "Ti", "Ti", "Ti", "Ti", "As", "In", "In", "In", "In", "Ti", "Ti", "In", "In", "In", "In", "Ti", "Ti", "In", "In", "In", "In", "In", "In", "In", "In", "Ti", "Ti", "Ti", "Ti", "In", "In", "In", "In", "In", "In", "In", "In", "In", "In", "In", "In", "Ti", "Ti"], "cartesian_positions_angstrom": [[-3.934, 6.04, -16.269], [-8.58, 6.39, -16.265], [0.97, 3.062, -16.343], [-1.049, 1.054, -16.344], [-6.289, 8.253, -16.127], [-6.23, 4.182, -16.124], [0.075, 6.181, -15.67], [-8.44, 10.407, -15.68], [-10.761, 8.58, -15.414], [-1.75, 3.842, -15.386], [2.045, 4.119, -14.283], [-8.258, 8.099, -13.776], [-4.254, 4.342, -13.771], [-6.15, 10.105, -13.743], [-2.21, 6.489, -13.734], [-5.061, 7.146, -13.554], [-7.445, 5.307, -13.545], [-0.041, 2.037, -13.329], [-8.796, 10.969, -12.695], [0.434, 5.603, -12.695], [-10.439, 8.124, -12.213], [-2.095, 4.36, -12.178], [-6.736, 8.351, -11.759], [-5.769, 4.102, -11.753], [-2.048, 1.985, -10.482], [2.082, 2.181, -10.423], [-6.226, 6.235, -10.194], [-6.216, 10.474, -10.186], [-2.092, 6.159, -10.154], [-0.001, 2.083, -8.801], [0.078, 6.26, -8.68], [-8.304, 6.229, -8.618], [-8.355, 10.366, -8.662], [-4.162, 6.243, -8.604], [-8.306, 8.331, -7.261], [-4.15, 4.131, -7.263], [-4.154, 8.316, -7.249], [-0.011, 0.0, -7.335], [0.016, 4.17, -7.34], [-10.403, 8.313, -5.942], [-6.225, 4.155, -5.915], [-6.232, 8.307, -5.913], [2.079, 4.154, -5.953], [-2.052, 4.151, -5.943], [-6.231, 10.385, -4.323], [-2.077, 6.231, -4.323], [-6.231, 6.231, -4.323], [-10.385, 10.385, -4.323], [-2.077, 2.077, -4.323], [-8.308, 6.231, -2.726], [0.0, 6.231, -2.726], [-4.154, 6.231, -2.726], [-8.308, 10.385, -2.726], [-0.0, 2.077, -2.726], [-8.308, 8.308, -1.363], [-4.154, 4.154, -1.363], [-4.154, 8.308, -1.363], [0.0, 0.0, -1.363], [-0.0, 4.154, -1.363], [-10.385, 8.308, 0.0], [-6.231, 4.154, 0.0], [-6.231, 8.308, 0.0], [2.077, 4.154, 0.0], [-2.077, 4.154, 0.0], [-6.231, 10.385, 1.597], [-2.077, 6.231, 1.597], [-6.231, 6.231, 1.597], [-10.385, 10.385, 1.597], [-2.077, 2.077, 1.597], [-8.308, 6.231, 3.195], [0.0, 6.231, 3.195], [-4.154, 6.231, 3.195], [-8.308, 10.385, 3.195], [-0.0, 2.077, 3.195], [-8.308, 8.308, 4.557], [-4.154, 4.154, 4.557], [-4.154, 8.308, 4.557], [0.0, 0.0, 4.557], [-0.0, 4.154, 4.557], [-10.368, 8.348, 5.901], [-6.258, 4.145, 5.963], [-6.235, 8.287, 5.986], [2.08, 4.143, 5.918], [-2.074, 4.156, 5.914], [-2.079, 2.073, 7.472], [-10.35, 10.392, 7.527], [-6.159, 10.454, 7.482], [-2.117, 6.201, 7.534], [-6.32, 6.193, 7.615], [-0.006, 2.052, 9.076], [0.013, 6.176, 9.085], [-8.218, 10.407, 9.101], [-4.187, 6.023, 9.15], [-8.423, 6.218, 9.363], [0.005, 4.115, 10.377], [-7.511, 8.276, 10.357], [-12.402, 8.331, 10.435], [-4.21, 3.992, 10.52], [-4.264, 7.894, 11.009], [-5.999, 9.989, 11.544], [2.102, 3.676, 11.686], [-2.084, 4.554, 11.712], [-10.533, 8.305, 12.186], [-5.962, 4.101, 12.308], [-8.392, 9.818, 12.535], [-7.895, 6.26, 13.313], [-0.895, 2.921, 13.552], [0.997, 5.275, 13.566], [3.912, 4.192, 13.646], [-3.795, 3.96, 13.653], [-1.743, 6.054, 13.721], [1.844, 2.162, 13.754], [-6.193, 8.609, 13.812], [-4.291, 6.546, 14.956], [-10.046, 7.934, 15.196], [-6.348, 4.452, 15.336], [-8.157, 10.211, 15.426], [-7.132, 7.323, 15.969], [-5.043, 9.391, 16.035], [2.134, 4.06, 16.099], [-2.043, 4.243, 16.092], [-0.083, 6.439, 16.209], [0.206, 1.825, 16.215], [0.07, 4.145, 18.201], [-2.003, 2.068, 18.195], [-4.904, 7.124, 18.027], [-7.023, 5.094, 18.178], [-7.267, 9.476, 18.136], [-9.353, 7.407, 18.159], [-2.781, 4.958, 19.077], [-0.712, 7.043, 19.13], [2.988, 3.309, 19.064], [0.908, 1.235, 19.129], [-3.244, 7.483, 20.644], [-5.306, 5.42, 20.644], [-6.932, 11.165, 20.664], [-8.996, 9.098, 20.658], [1.14, 5.171, 20.73], [-0.94, 3.097, 20.73], [-6.102, 8.281, 20.586], [-8.197, 6.221, 20.664], [3.022, 3.32, 22.365], [0.947, 1.24, 22.309], [-2.79, 4.959, 22.366], [-0.723, 7.046, 22.325], [-7.255, 9.42, 23.129], [-9.387, 7.4, 23.14], [-4.977, 7.145, 23.134], [-7.015, 5.025, 23.126], [-1.968, 2.058, 23.254], [0.112, 4.135, 23.258]]}, "structure_relaxed_in_r2scan": {"lattice_angstrom": [[4.154, 4.154, 0.0], [-12.462, 8.308, 0.0], [4.295, -4.167, 41.404]], "species": ["In", "In", "Ti", "Ti", "In", "In", "In", "In", "In", "In", "As", "Ti", "Ti", "Ti", "Ti", "In", "In", "In", "In", "In", "As", "As", "As", "As", "In", "In", "In", "In", "In", "As", "As", "As", "As", "As", "Ga", "Ga", "Ga", "Ga", "Ga", "As", "As", "As", "As", "As", "In", "In", "In", "In", "In", "As", "As", "As", "As", "As", "Ga", "Ga", "Ga", "Ga", "Ga", "As", "As", "As", "As", "As", "In", "In", "In", "In", "In", "As", "As", "As", "As", "As", "Ga", "Ga", "Ga", "Ga", "Ga", "As", "As", "As", "As", "As", "In", "In", "In", "In", "In", "As", "As", "As", "As", "As", "Ga", "Ga", "Ga", "Ga", "In", "Ti", "As", "As", "As", "As", "Ga", "In", "In", "In", "Ti", "Ti", "Ti", "Ti", "As", "In", "In", "In", "In", "Ti", "Ti", "In", "In", "In", "In", "Ti", "Ti", "In", "In", "In", "In", "In", "In", "In", "In", "Ti", "Ti", "Ti", "Ti", "In", "In", "In", "In", "In", "In", "In", "In", "In", "In", "In", "In", "Ti", "Ti"], "cartesian_positions_angstrom": [[-3.979, 6.07, -16.232], [-8.535, 6.364, -16.23], [0.989, 3.101, -16.276], [-1.051, 1.043, -16.275], [-6.298, 8.287, -16.098], [-6.214, 4.146, -16.093], [0.121, 6.131, -15.626], [-8.476, 10.443, -15.638], [-10.733, 8.533, -15.438], [-1.782, 3.895, -15.413], [2.057, 4.13, -14.124], [-8.247, 8.104, -13.794], [-4.26, 4.332, -13.794], [-6.133, 10.134, -13.754], [-2.222, 6.459, -13.754], [-5.044, 7.124, -13.474], [-7.463, 5.316, -13.471], [-0.018, 2.049, -13.616], [-8.779, 10.851, -12.645], [0.43, 5.72, -12.646], [-10.54, 8.31, -12.317], [-1.978, 4.141, -12.295], [-6.761, 8.367, -11.744], [-5.74, 4.084, -11.743], [-2.086, 1.77, -10.344], [2.081, 2.396, -10.325], [-6.23, 6.231, -10.216], [-6.219, 10.559, -10.282], [-2.102, 6.055, -10.266], [-0.006, 2.079, -8.721], [0.013, 6.218, -8.647], [-8.322, 6.249, -8.645], [-8.319, 10.404, -8.643], [-4.15, 6.215, -8.634], [-8.287, 8.339, -7.282], [-4.178, 4.123, -7.278], [-4.157, 8.313, -7.286], [0.019, 0.007, -7.293], [-0.019, 4.153, -7.296], [-10.372, 8.317, -5.922], [-6.245, 4.16, -5.917], [-6.222, 8.302, -5.917], [2.076, 4.154, -5.929], [-2.09, 4.147, -5.922], [-6.231, 10.385, -4.323], [-2.077, 6.231, -4.323], [-6.231, 6.231, -4.323], [-10.385, 10.385, -4.323], [-2.077, 2.077, -4.323], [-8.308, 6.231, -2.726], [0.0, 6.231, -2.726], [-4.154, 6.231, -2.726], [-8.308, 10.385, -2.726], [0.0, 2.077, -2.726], [-8.308, 8.308, -1.363], [-4.154, 4.154, -1.363], [-4.154, 8.308, -1.363], [0.0, 0.0, -1.363], [0.0, 4.154, -1.363], [-10.385, 8.308, 0.0], [-6.231, 4.154, 0.0], [-6.231, 8.308, 0.0], [2.077, 4.154, 0.0], [-2.077, 4.154, 0.0], [-6.231, 10.385, 1.597], [-2.077, 6.231, 1.597], [-6.231, 6.231, 1.597], [-10.385, 10.385, 1.597], [-2.077, 2.077, 1.597], [-8.308, 6.231, 3.195], [0.0, 6.231, 3.195], [-4.154, 6.231, 3.195], [-8.308, 10.385, 3.195], [0.0, 2.077, 3.195], [-8.308, 8.308, 4.557], [-4.154, 4.154, 4.557], [-4.154, 8.308, 4.557], [0.0, 0.0, 4.557], [0.0, 4.154, 4.557], [-10.368, 8.353, 5.891], [-6.253, 4.162, 5.949], [-6.235, 8.289, 5.979], [2.081, 4.135, 5.91], [-2.073, 4.173, 5.904], [-2.057, 2.076, 7.45], [-10.33, 10.386, 7.546], [-6.152, 10.458, 7.487], [-2.113, 6.226, 7.536], [-6.309, 6.195, 7.635], [-0.001, 2.081, 9.07], [0.032, 6.209, 9.054], [-8.203, 10.44, 9.104], [-4.172, 6.055, 9.16], [-8.408, 6.226, 9.345], [0.008, 4.158, 10.364], [-7.49, 8.274, 10.348], [-12.439, 8.374, 10.468], [-4.143, 4.003, 10.527], [-4.274, 7.945, 11.022], [-6.025, 9.971, 11.611], [2.068, 3.658, 11.673], [-2.044, 4.604, 11.711], [-10.536, 8.287, 12.21], [-5.92, 4.046, 12.259], [-8.456, 9.824, 12.47], [-7.983, 6.242, 13.394], [-0.894, 2.896, 13.471], [0.992, 5.254, 13.563], [3.925, 4.218, 13.675], [-3.793, 3.949, 13.675], [-1.745, 6.04, 13.745], [1.845, 2.172, 13.771], [-6.199, 8.509, 13.825], [-4.297, 6.519, 15.009], [-10.051, 7.937, 15.229], [-6.364, 4.445, 15.316], [-8.138, 10.189, 15.402], [-7.134, 7.292, 15.999], [-5.069, 9.35, 16.041], [2.17, 4.053, 16.099], [-2.007, 4.194, 16.056], [-0.082, 6.427, 16.205], [0.208, 1.845, 16.192], [0.08, 4.132, 18.168], [-1.991, 2.061, 18.165], [-4.929, 7.118, 18.051], [-7.035, 5.065, 18.163], [-7.307, 9.482, 18.118], [-9.357, 7.386, 18.158], [-2.764, 4.934, 19.055], [-0.7, 7.022, 19.11], [2.976, 3.326, 19.038], [0.906, 1.243, 19.089], [-3.244, 7.467, 20.61], [-5.295, 5.411, 20.605], [-6.943, 11.177, 20.618], [-9.009, 9.107, 20.623], [1.135, 5.174, 20.683], [-0.928, 3.078, 20.683], [-6.113, 8.282, 20.561], [-8.2, 6.215, 20.614], [2.997, 3.331, 22.292], [0.932, 1.247, 22.246], [-2.778, 4.945, 22.303], [-0.714, 7.032, 22.259], [-7.275, 9.448, 23.062], [-9.366, 7.381, 23.065], [-4.956, 7.126, 23.068], [-7.028, 5.046, 23.053], [-1.962, 2.05, 23.198], [0.113, 4.126, 23.189]]}}], "notes_on_the_results": {"notes": ["at electron barriers under 0.17 eV the Fermi level is inside r²SCAN's own conduction band, whose electrons may hold the barrier up", "in its cell the two crystals have mixed, so the interface isn't abrupt: the barrier there is that of the mixed layer found, and not of the contact's own crystal and face, and the interface energy includes the heat of that reaction, as far as this thin cell and short search let it go", "the search could add or remove atoms at the chemical potentials given, as if from a reservoir, and the interface energy includes what that gained; had the two crystals been their only source, with pure elements left over or the alloy's proportions shifted, the same cells would give 0.79 J/m², or less if those elements reacted in turn", "along (001) this ordered alloy is a stack of pure planes, and the search tried only three of each face's four endings, so which parent compound's layer meets the contact, and a surplus of up to a plane, may come from that limit or from only a slight preference", "the calculated gap is 0.2 to 0.4 eV narrower than the measured one"]}, "run_times": ["structure search with the learned potential PET-MAD (151 atoms): 561 s on 16 vCPUs (Intel Xeon).", "r²SCAN relaxation of a contact's cell in our DFT code (151 atoms): 232 s on 32 vCPUs (Intel Xeon).", "r²SCAN single point of a contact's cell in our DFT code (151 atoms): 143 s on 32 vCPUs (Intel Xeon).", "r²SCAN single point of the bulk semiconductor in our DFT code (4 atoms): 7 s on 16 vCPUs (Intel Xeon).", "r²SCAN single points of the bulk references in our DFT code, 5 runs (1 to 14 atoms): 4 to 9 s each on 8 vCPUs (AMD EPYC, Intel Xeon).", "r²SCAN single points of the bulk references in our DFT code (2 atoms): 6 s on 16 vCPUs (AMD EPYC)."]}